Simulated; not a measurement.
{"material": "Hf0.5Zr0.5O2 with Mg on 3.12% of the cation sites and compensating vacancies on 1.56% of the O sites, as a (001) film at 0% biaxial strain", "wanted": "its permittivity, stiffness and piezoelectric constants", "series": ["Hf0.5Zr0.5O2 with 1 X on cation sites and 1 anion vacancy, in a cell of 32 formula units, as a (001) film at 0% strain: the element X changes", "Fluorite oxides with 1 Mg on cation sites and 1 anion vacancy, in a cell of 32 formula units, as a (001) film at 0% strain: the host changes", "Hf0.5Zr0.5O2 with n Mg on cation sites and n anion vacancies, in a cell of 32 formula units, as a (001) film at 0% strain: the number n changes", "Hf0.5Zr0.5O2 with 1 Mg on cation sites and 1 anion vacancy, in a cell of 32 formula units, as a (001) film: the strain changes"], "method": "Plane-wave PAW DFT in our DFT code, at 0 K, in a neutral periodic cell of 32 formula units, Zr16Hf15MgO63, with a smooth cutoff centred at 570 eV (510 in HSE06). Structures were searched with the learned potential PET-MAD, and relaxed on the forces of r²SCAN+rVV10. The cations are in one fixed quasi-random arrangement. Vacancies and guest anions are on the lowest sites that a search of each stress-free phase found. The search for the tetragonal phase leans against forms in which Hf and Zr lose their eighth bond, so such a form can lie lower. The film is a bulk cell with no surfaces, whose plane is held at this strain from the same composition's stress-free polar phase (positive is tensile). It can stretch and shear out of that plane. The other phases are clamped to that plane, each in the lowest of the orientations that fit it best. One that wasn't found may last in an orientation that fits less well. Values in r²SCAN, PBEsol and LDA are each relaxed again in that functional, on its own lattice. Gaps are between the last filled and the first empty level on four k-points that include Γ, after a search for lower electronic states, and HSE06's are on the r²SCAN+rVV10 structures. Optical permittivities and Born charges are by perturbation theory, on k-points that our DFT code refines. The ions' harmonic response, the stiffness and the Berry phases are by finite differences on the k-point (¼, ¼, ¼).", "definitions": "Permittivities are relative and at fixed strain, stiffnesses are at fixed field, and piezoelectric constants are the proper ones. All are those of one domain, with no part from moving walls, hopping defects or a change of phase. Axes 1, 2 and 3 are x, y and z, which lie along or near each cell's a, b and c. In the polar phase a is the long axis, and c points along the polarisation as counted from the fluorite structure. The tetragonal phase has a cell like the fluorite's, and its fourfold axis is that of its largest shift, which is usually a. d33f is along the normal of the film, with the plane across it clamped. A mean is a third of the trace. Stiffnesses are the slopes of the stress in the strained state, and C13 is that of σ3. The effective polar frequency is that at which one vibration with all the Born charges' strength would give the ions' part of the permittivity. The shifts are means along axis 3, for a field or a strain along it, and linearity is tested only there. Coordinations are Hoppe's effective ones.", "known_errors": ["Mean errors of r²SCAN+rVV10 against measurements at room temperature, with marks that were set beforehand: monoclinic and polar fluorites' static permittivity, 17% on 4 values (mark 25%); bulk yttria-stabilised zirconia's static permittivity, 21% on 4 values (mark 20%) and 44% on 1 change with doping, which misses; doped tetragonal and cubic films' static permittivity, 41% on 6 values (mark 25%), which misses; yttria-stabilised zirconia's optical permittivity, 9% on 1 value (mark 10%).", "For HfO2 and its alloys alone, the sizes were off by these amounts: static permittivity −31 to +145% (8 values).", "For ZrO2 and its alloys alone, the sizes were off by these amounts: static permittivity −11 to +27% (6 values); optical permittivity +9% (1 value).", "Laboratories differ by up to about half on these permittivities. Stiffnesses, piezoelectric constants, strained films and uncompensated vacancies weren't checked against measurements.", "Against denser k-meshes, in one or two doped cells, the semilocal permittivities, stiffnesses and e33 moved by 0.2% at most, and the shears' e by under 2%, but the one k-point splits tetragonal HfO2's two equal principal values by up to 6%.", "In 16 polar cells VASP, along our DFT code's patterns of shifts, differed on average by 2.9% in the ions' part of ε33, 3.7% in e33 and 0.6% in C33.", "In 3 doped hafnias, the standard deviation between two or three quasi-random arrangements was 0 to 2% in the monoclinic phase's mean static permittivity, 1 to 5% in the polar one's, 18 to 39% in the tetragonal one's and 7 to 43% in e33.", "In 5 doped zirconias, the standard deviation between two or three quasi-random arrangements was 0 to 1% in the monoclinic phase's mean static permittivity, 1 to 10% in the polar one's, 2 to 7% in the tetragonal one's and 3 to 32% in e33."], "doubts": ["Some of these results are doubtful; see the notes after them."], "phases": {"polar orthorhombic (Pca2₁)": {"mean_static_permittivity": {"r²SCAN+rVV10": 22.8, "r²SCAN": 23.5, "PBEsol": 24.1, "LDA": 22.8}, "static_permittivity_normal_to_the_film": {"r²SCAN+rVV10": 24.5, "r²SCAN": 25.3, "PBEsol": 25.4, "LDA": 24.0}, "static_permittivity_11_22_33": {"r²SCAN+rVV10": [19.8, 24.2, 24.5], "r²SCAN": [20.3, 25.1, 25.3], "PBEsol": [21.0, 26.0, 25.4], "LDA": [19.9, 24.5, 24.0]}, "mean_optical_permittivity": {"r²SCAN+rVV10": 4.83, "r²SCAN": 4.8, "PBEsol": 5.25, "LDA": 5.25}, "e33_C_per_m2": {"r²SCAN+rVV10": -1.34, "r²SCAN": -1.21, "PBEsol": -1.27, "LDA": -1.44}, "e31_C_per_m2": {"r²SCAN+rVV10": -1.4, "r²SCAN": -1.7, "PBEsol": -1.35, "LDA": -0.99}, "e32_C_per_m2": {"r²SCAN+rVV10": -1.58, "r²SCAN": -1.6, "PBEsol": -1.51, "LDA": -1.46}, "e15_C_per_m2": {"r²SCAN+rVV10": -0.22, "r²SCAN": -0.28, "PBEsol": -0.22, "LDA": -0.15}, "e24_C_per_m2": {"r²SCAN+rVV10": 0.67, "r²SCAN": 0.66, "PBEsol": 0.71, "LDA": 0.74}, "d33f_pm_per_V": {"r²SCAN+rVV10": -3.43, "r²SCAN": -3.11, "PBEsol": -3.4, "LDA": -3.72}, "C11_C22_C33_GPa": {"r²SCAN+rVV10": [374, 390, 390], "r²SCAN": [351, 388, 391], "PBEsol": [360, 375, 374], "LDA": [395, 394, 388]}, "C23_C13_C12_GPa": {"r²SCAN+rVV10": [129, 113, 146], "r²SCAN": [127, 104, 134], "PBEsol": [126, 113, 142], "LDA": [135, 129, 162]}, "C44_C55_C66_GPa": {"r²SCAN+rVV10": [86, 85, 122], "r²SCAN": [85, 79, 118], "PBEsol": [80, 80, 116], "LDA": [84, 88, 125]}, "gap_eV": {"r²SCAN+rVV10": 4.1, "r²SCAN": 4.17, "PBEsol": 3.67, "LDA": 3.65, "HSE06": 5.25}, "lattice_constants_A": {"r²SCAN+rVV10": [5.241, 5.038, 5.075], "r²SCAN": [5.258, 5.049, 5.089], "PBEsol": [5.234, 5.033, 5.068], "LDA": [5.188, 4.996, 5.026]}, "what_explains_them_in_r²SCAN+rVV10": {"angles_deg": [89.8, 90.1, 90.0], "volume_per_cation_site_A3": 33.5, "density_g_per_cm3": 8.007, "by_element": {"Mg": {"coordination": 5.5, "bond_A": 2.106, "bader_charge_e": 1.77, "mean_born_charge_e": 2.26, "shift_against_O_pm_per_MV_per_cm": 1.12, "shift_against_O_pm_per_percent_of_strain": -1.97}, "Hf": {"coordination": 6.7, "bond_A": 2.128, "bader_charge_e": 2.73, "mean_born_charge_e": 5.21, "shift_against_O_pm_per_MV_per_cm": 0.78, "shift_against_O_pm_per_percent_of_strain": -0.97}, "Zr": {"coordination": 6.7, "bond_A": 2.143, "bader_charge_e": 2.69, "mean_born_charge_e": 5.3, "shift_against_O_pm_per_MV_per_cm": 0.85, "shift_against_O_pm_per_percent_of_strain": -1.02}, "O": {"coordination": 3.4, "bond_A": 2.134, "bader_charge_e": -1.36, "mean_born_charge_e": -2.62}}, "mean_stress_in_the_plane_GPa": 0.0, "anions'_mean_polar_shift_A": 0.273, "vacancies'_and_guest_anions'_sites": [{"what": "anion vacancy", "bonded_sites": ["Hf", "Mg", "Zr"], "nearest_dopant_A": 2.0}], "effective_polar_frequency_per_cm": 306, "ions'_part_of_the_permittivity_33": {"linear": 19.8, "between fields of ±1 MV/cm": 19.8}, "with_the_ions_clamped": {"e33_C_per_m2": 0.6, "C33_GPa": 433}, "ions'_part_of_e33_C_per_m2": {"linear": -1.94, "between strains of ±0.5%": -1.94}}}, "tetragonal (P4₂/nmc)": {"orientation": "It has its fourfold axis in the film's plane.", "mean_static_permittivity": {"r²SCAN+rVV10": 64.7, "r²SCAN": 82.1, "PBEsol": 69.8, "LDA": 52.2}, "static_permittivity_normal_to_the_film": {"r²SCAN+rVV10": 96.3, "r²SCAN": 140.5, "PBEsol": 99.3, "LDA": 66.9}, "static_permittivity's_principal_values": {"r²SCAN+rVV10": [18.6, 73.0, 102.6], "r²SCAN": [18.8, 85.1, 142.5], "PBEsol": [19.9, 79.5, 109.9], "LDA": [19.6, 66.4, 70.6]}, "mean_optical_permittivity": {"r²SCAN+rVV10": 4.84, "r²SCAN": 4.81, "PBEsol": 5.27, "LDA": 5.29}, "gap_eV": {"r²SCAN+rVV10": 4.57, "r²SCAN": 4.6, "PBEsol": 4.1, "LDA": 4.09, "HSE06": 5.71}, "lattice_constants_A": {"r²SCAN+rVV10": [5.241, 5.038, 5.065], "r²SCAN": [5.258, 5.049, 5.081], "PBEsol": [5.234, 5.033, 5.057], "LDA": [5.188, 4.996, 5.009]}, "share_of_Hf_and_Zr_with_eight_bonds_of_those_that_vacancies_allow": {"r²SCAN+rVV10": 0.96, "r²SCAN": 0.81, "PBEsol": 0.96, "LDA": 1.0}, "no_value": {"r²SCAN+rVV10": "It's unstable against some strain, so nothing that rests on its stiffness is given."}, "what_explains_them_in_r²SCAN+rVV10": {"angles_deg": [90.0, 90.5, 90.0], "volume_per_cation_site_A3": 33.43, "density_g_per_cm3": 8.023, "by_element": {"Mg": {"coordination": 4.5, "bond_A": 2.062, "bader_charge_e": 1.77, "mean_born_charge_e": 2.28, "shift_against_O_pm_per_MV_per_cm": 16.53}, "Hf": {"coordination": 6.4, "bond_A": 2.128, "bader_charge_e": 2.73, "mean_born_charge_e": 5.24, "shift_against_O_pm_per_MV_per_cm": 14.42}, "Zr": {"coordination": 6.5, "bond_A": 2.148, "bader_charge_e": 2.69, "mean_born_charge_e": 5.36, "shift_against_O_pm_per_MV_per_cm": 14.81}, "O": {"coordination": 3.2, "bond_A": 2.136, "bader_charge_e": -1.36, "mean_born_charge_e": -2.65}}, "mean_stress_in_the_plane_GPa": 0.9, "anions'_mean_tetragonal_shift_along_a_b_c_A": [0.28, 0.01, 0.0], "vacancies'_and_guest_anions'_sites": [{"what": "anion vacancy", "bonded_sites": ["Hf", "Hf", "Mg", "Zr"], "nearest_dopant_A": 2.1}], "effective_polar_frequency_per_cm": 168, "ions'_part_of_the_permittivity_33": {"linear": 91.3, "between fields of ±1 MV/cm": 329.0}}}, "monoclinic (P2₁/c)": {"orientation": "It has its long axis (when stress-free) along the film's normal and its twofold axis in the film's plane.", "mean_static_permittivity": {"r²SCAN+rVV10": 18.2, "r²SCAN": 18.6, "PBEsol": 19.1, "LDA": 18.1}, "static_permittivity_normal_to_the_film": {"r²SCAN+rVV10": 15.4, "r²SCAN": 15.8, "PBEsol": 16.1, "LDA": 15.2}, "static_permittivity's_principal_values": {"r²SCAN+rVV10": [15.0, 19.5, 20.1], "r²SCAN": [15.4, 20.1, 20.4], "PBEsol": [15.8, 20.5, 21.1], "LDA": [14.9, 19.2, 20.2]}, "mean_optical_permittivity": {"r²SCAN+rVV10": 4.69, "r²SCAN": 4.66, "PBEsol": 5.08, "LDA": 5.09}, "gap_eV": {"r²SCAN+rVV10": 4.35, "r²SCAN": 4.33, "PBEsol": 3.77, "LDA": 3.78, "HSE06": 5.45}, "lattice_constants_A": {"r²SCAN+rVV10": [5.241, 5.038, 5.267], "r²SCAN": [5.258, 5.049, 5.296], "PBEsol": [5.234, 5.033, 5.277], "LDA": [5.188, 4.996, 5.225]}, "what_explains_them_in_r²SCAN+rVV10": {"angles_deg": [98.7, 90.0, 90.0], "volume_per_cation_site_A3": 34.37, "density_g_per_cm3": 7.805, "by_element": {"Mg": {"coordination": 5.8, "bond_A": 2.12, "bader_charge_e": 1.77, "mean_born_charge_e": 2.26, "shift_against_O_pm_per_MV_per_cm": 0.6}, "Hf": {"coordination": 6.7, "bond_A": 2.123, "bader_charge_e": 2.72, "mean_born_charge_e": 5.14, "shift_against_O_pm_per_MV_per_cm": 0.42}, "Zr": {"coordination": 6.6, "bond_A": 2.135, "bader_charge_e": 2.68, "mean_born_charge_e": 5.23, "shift_against_O_pm_per_MV_per_cm": 0.45}, "O": {"coordination": 3.4, "bond_A": 2.129, "bader_charge_e": -1.36, "mean_born_charge_e": -2.59}}, "mean_stress_in_the_plane_GPa": -0.9, "vacancies'_and_guest_anions'_sites": [{"what": "anion vacancy", "bonded_sites": ["Hf", "Mg", "Zr"], "nearest_dopant_A": 2.1}], "effective_polar_frequency_per_cm": 349, "ions'_part_of_the_permittivity_33": {"linear": 10.9, "between fields of ±1 MV/cm": 10.9}}}}, "r²SCAN+rVV10_structure_of_the_polar_phase": {"cell_A": [[10.483, 0.0, 0.0], [0.0, 10.076, 0.0], [-0.025, 0.03, 10.15]], "fractional_positions": {"Mg": "0.9707 0.9707 0.9859", "Hf": "0.9833 0.9907 0.5030; 0.0151 0.7617 0.2499; 0.9827 0.4951 0.5033; 0.0148 0.2562 0.7490; 0.7334 0.7601 0.5002; 0.7326 0.2577 0.5008; 0.5167 0.7589 0.7494; 0.5158 0.7607 0.2516; 0.4892 0.4948 0.9979; 0.4836 0.4922 0.4981; 0.5185 0.2592 0.7489; 0.2624 0.9892 0.2517; 0.2306 0.7620 0.0022; 0.2329 0.7597 0.5006; 0.2520 0.2637 0.9885", "Zr": "0.0143 0.7602 0.7530; 0.9864 0.4880 0.9990; 0.0098 0.2646 0.2663; 0.7680 0.9918 0.7508; 0.7717 0.9909 0.2464; 0.7351 0.7586 0.0020; 0.7656 0.4906 0.7517; 0.7651 0.4946 0.2493; 0.7388 0.2531 0.0024; 0.4830 0.9898 0.0009; 0.4834 0.9901 0.5013; 0.5169 0.2578 0.2505; 0.2614 0.9887 0.7551; 0.2651 0.4965 0.7465; 0.2653 0.4940 0.2451; 0.2359 0.2579 0.4997", "O": "0.8625 0.8496 0.8708; 0.8826 0.8542 0.6227; 0.8678 0.8563 0.3759; 0.8783 0.8446 0.1265; 0.9355 0.5861 0.8199; 0.8168 0.5911 0.5698; 0.9338 0.5910 0.3215; 0.8157 0.5841 0.0651; 0.8693 0.3509 0.8757; 0.8830 0.3548 0.6251; 0.8651 0.3576 0.3788; 0.8890 0.3545 0.1281; 0.9330 0.0890 0.8112; 0.8152 0.0890 0.5663; 0.9360 0.0902 0.3245; 0.8370 0.0951 0.0747; 0.6134 0.8938 0.8757; 0.6327 0.8927 0.6252; 0.6163 0.8938 0.3756; 0.6319 0.8959 0.1256; 0.6818 0.6585 0.8191; 0.5663 0.6598 0.5684; 0.6831 0.6615 0.3202; 0.5661 0.6599 0.0739; 0.6177 0.3937 0.8746; 0.6333 0.3939 0.6241; 0.6157 0.3945 0.3755; 0.6372 0.3923 0.1239; 0.6814 0.1587 0.8216; 0.5664 0.1595 0.5711; 0.6856 0.1605 0.3198; 0.5688 0.1563 0.0713; 0.3658 0.8542 0.8765; 0.3814 0.8542 0.6266; 0.3661 0.8541 0.3757; 0.3816 0.8554 0.1262; 0.4351 0.5914 0.8188; 0.3175 0.5907 0.5670; 0.4329 0.5897 0.3171; 0.3154 0.5865 0.0648; 0.3724 0.3593 0.8690; 0.3855 0.3554 0.6218; 0.3645 0.3571 0.3706; 0.3905 0.3573 0.1190; 0.4281 0.0958 0.8252; 0.3151 0.0898 0.5727; 0.4312 0.0898 0.3202; 0.3048 0.0915 0.0720; 0.1159 0.8904 0.8781; 0.1318 0.8948 0.6260; 0.1161 0.8945 0.3781; 0.1327 0.8923 0.1293; 0.1833 0.6596 0.8229; 0.0691 0.6593 0.5717; 0.1849 0.6605 0.3211; 0.0713 0.6498 0.0784; 0.1211 0.3930 0.8747; 0.1335 0.3937 0.6238; 0.1147 0.3993 0.3753; 0.1342 0.3584 0.1215; 0.1782 0.1576 0.8300; 0.0662 0.1609 0.5690; 0.1791 0.1586 0.3174"}}, "notes_on_the_results": {"doubts": ["In r²SCAN+rVV10 the tetragonal cell would deform if it were wholly free, so its permittivity is only that of a held cell. The other methods weren't tested for that.", "The tetragonal phase's ions don't respond linearly to fields of ±1 MV/cm in r²SCAN+rVV10, so its linear values may hold only for much smaller ones."]}, "run_times": ["one phase's search with PET-MAD, and its r²SCAN+rVV10 relaxations in our DFT code, 6 runs (95 atoms): 523 to 2,620 s each on 4 vCPUs (AMD EPYC).", "one phase's r²SCAN+rVV10 relaxations in our DFT code as a clamped film, with starts and steps from PET-MAD, 3 runs (95 atoms): 259 to 391 s each on 8 vCPUs (Intel Xeon).", "r²SCAN+rVV10 relaxations and responses to fields and strains, for 3 phases, in our DFT code (95 atoms): 4,266 s on 16 vCPUs (Intel Xeon 6975P-C).", "the phases relaxed again in r²SCAN, in our DFT code, with steps from PET-MAD (95 atoms): 266 s on 8 vCPUs (Intel Xeon).", "r²SCAN relaxations and responses to fields and strains, for 3 phases, in our DFT code (95 atoms): 1,826 s on 16 vCPUs (AMD EPYC).", "the phases relaxed again in PBEsol, in our DFT code, with steps from PET-MAD (95 atoms): 167 s on 8 vCPUs (AMD EPYC).", "PBEsol relaxations and responses to fields and strains, for 3 phases, in our DFT code (95 atoms): 1,904 s on 16 vCPUs (AMD EPYC).", "the phases relaxed again in LDA, in our DFT code, with steps from PET-MAD (95 atoms): 214 s on 8 vCPUs (Intel Xeon).", "LDA relaxations and responses to fields and strains, for 3 phases, in our DFT code (95 atoms): 3,313 s on 16 vCPUs (Intel Xeon).", "HSE06 single points in our DFT code, with a search for lower electronic states (95 atoms): 29 s on one H100."]}